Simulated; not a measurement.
{"formula": "MgZnSe2", "space_group": "P3m1", "property": "lattice thermal conductivity", "of": {"temperature_K": 300}, "method": {"name": "the phonons' Boltzmann equation with three-phonon, four-phonon and isotope scattering, and wave-like tunnelling between branches, on forces from r²SCAN+rVV10", "program": "The DFT code, phono3py 4.13 and FourPhonon 1.3, with our own scripts for the force constants", "known_error": "In our test of r²SCAN near 300 K on 44 crystals that are bonded in three dimensions, it lay typically 13% above single crystals' measured values and 50% above polycrystals', and one in ten was off by a factor of 2."}, "notes": ["Mg and Zn are ordered here on sites with like surroundings, over which a real sample may mix them at random. The conductivity is the ordered model's. Scattering by disorder is left out, so the disordered alloy's may be several times lower, above all where it mixes unlike masses.", "The conductivity is a mean over directions, for the perfect lattice as it is at 0 K, whether or not that survives to this temperature.", "The force constants were fitted to the forces in 150 randomly displaced supercells, with Born charges found by perturbation theory with r²SCAN.", "The strongest bonds set the cubic forces' share, which says little of a loosely held atom.", "The carriers' medians are weighted by the heat that each mode carries, and that of the free path needn't be the product of the other two. These medians follow whichever modes still carry the heat, so more scattering can raise them.", "Branches are counted from the lowest at each wavevector.", "The phonons' mesh has 3,971 wavevectors, and a listed mode's share of the heat is that of all its equivalent wavevectors together. The modes nearest Γ also stand for the longer waves that the mesh misses, so their shares, and those of the lowest frequencies, depend on the mesh. The four-phonon rates are sampled at random, so the lifetime and share of a mode that is scattered mostly that way can be far off.", "The grains' walls are taken to scatter every phonon. The values by axis within one grain have the bulk crystal's tunnelling.", "An element's sites are numbered in the order in which the structure lists them.", "Wavevectors q are in the reciprocal axes of the conventional cell.", "The remaining notes are on the crystal's structure and ground state.", "The gap in r²SCAN+rVV10 is typically 20 to 30% too narrow, by our tests."], "caution": "The crystal's structure or ground state is in some doubt; see the notes after the results.", "values": {"conductivity_W_per_m_K": 14, "conductivity_by_axis_W_per_m_K": {"a": 14, "b": 14, "c": 12}, "isotopically_pure_conductivity_W_per_m_K": 14, "conductivity_in_100_nm_grains_W_per_m_K": 7.3, "conductivity_by_axis_within_one_100_nm_grain_W_per_m_K": {"a": 8.0, "b": 8.0, "c": 6.0}, "frequency_below_which_heat_is_carried_in_100_nm_grains_cm-1": {"50%": 65, "90%": 116}, "percent_of_heat_by_the_lowest_three_branches_in_100_nm_grains": 65, "lattice_thermal_diffusivity_mm2_per_s": 8.5, "isochoric_heat_capacity_MJ_per_m3_K": 1.59, "heat_carriers": {"median_free_path_nm": 74, "median_speed_km_per_s": 2.0, "median_lifetime_ps": 37, "percent_of_heat_capacity_that_carries_half_the_heat": 2.9}, "frequency_below_which_heat_is_carried_cm-1": {"50%": 51, "90%": 93}, "percent_of_heat_by_frequency_cm-1": {"0 to 20": 8, "20 to 40": 25, "40 to 60": 27, "60 to 80": 21, "80 to 100": 10, "100 to 120": 3, "120 to 140": 2, "over 140": 4}, "percent_of_heat_by_branch": {"1": 25, "2": 29, "3": 22, "4": 10, "5": 11, "6": 2, "7 to 12": 1}, "modes_that_carry_the_most_heat": [{"branch": 3, "at": "q = (1/19, 0, 0)", "equivalent_wavevectors": 6, "frequency_cm-1": 23, "speed_km_per_s": 4.5, "lifetime_ps": 180, "percent_of_heat": 3.4}, {"branch": 3, "at": "q = (0, 1/19, 1/11)", "equivalent_wavevectors": 6, "frequency_cm-1": 30, "speed_km_per_s": 4.3, "lifetime_ps": 140, "percent_of_heat": 1.9}, {"branch": 3, "at": "q = (0, 0, 1/11)", "equivalent_wavevectors": 2, "frequency_cm-1": 22, "speed_km_per_s": 4.9, "lifetime_ps": 200, "percent_of_heat": 1.4}, {"branch": 3, "at": "q = (1/19, 0, 1/11)", "equivalent_wavevectors": 6, "frequency_cm-1": 29, "speed_km_per_s": 4.2, "lifetime_ps": 94, "percent_of_heat": 1.3}, {"branch": 3, "at": "q = (1/19, 1/19, 1/11)", "equivalent_wavevectors": 12, "frequency_cm-1": 42, "speed_km_per_s": 4.0, "lifetime_ps": 62, "percent_of_heat": 1.3}, {"branch": 1, "at": "q = (1/19, 0, 0)", "equivalent_wavevectors": 6, "frequency_cm-1": 10, "speed_km_per_s": 2.0, "lifetime_ps": 330, "percent_of_heat": 1.2}, {"branch": 2, "at": "q = (0, 1/19, 1/11)", "equivalent_wavevectors": 6, "frequency_cm-1": 16, "speed_km_per_s": 2.7, "lifetime_ps": 210, "percent_of_heat": 1.2}, {"branch": 2, "at": "q = (1/19, 0, 0)", "equivalent_wavevectors": 6, "frequency_cm-1": 11, "speed_km_per_s": 2.2, "lifetime_ps": 260, "percent_of_heat": 1.1}], "heat_capacity_weighted_anharmonic_linewidth_percent_of_frequency": 0.79, "cubic_forces_at_classical_thermal_displacements_percent_of_harmonic": 22, "four_phonon_percent_of_heat_carrying_phonons_scattering": 20, "tunnelling_percent_of_conductivity": 0}, "structure": {"cell": {"a": 4.086, "c": 6.706}, "sites": [["Mg", "1a", 0, 0, 0], ["Zn", "1b", "1/3", "2/3", 0.4989], ["Se", "1a", 0, 0, 0.6157], ["Se", "1b", "1/3", "2/3", 0.1341]], "relaxed_in": "r²SCAN+rVV10", "starting_structure": "a calculated one from the Open Quantum Materials Database"}, "ground_state": {"method": "r²SCAN+rVV10", "program": "dft", "energy_above_hull_meV_per_atom": 33, "magnetic_order": "none"}, "notes_on_the_results": {"notes": ["The conductivity would be 29% higher without four-phonon scattering, and 3% lower in the relaxation-time approximation.", "Our own correction for the longest sound waves, which phono3py's mesh samples poorly, gives 7% of the conductivity.", "By the fitted force constants, the lowest optical mode at Γ is 54 cm⁻¹, moving the atoms mostly perpendicular to c, with 64% of its kinetic energy on Se (44% on Se2 and 20% on Se1), 22% on Zn and 14% on Mg; and the lowest mode of the waves that double the cell, at A, is 36 cm⁻¹, moving the atoms mostly perpendicular to c, with 56% of its kinetic energy on Se (44% on Se1 and 12% on Se2) and 41% on Zn. Under 40 cm⁻¹ the fit can be off by tens of cm⁻¹, and can hide a weak instability.", "A separate calculation of its harmonic spectrum, by frozen waves, found no imaginary mode at its own wavevectors.", "The remaining notes are on the crystal's structure and ground state.", "Another structure of this formula, one from Alexandria in space group Pna2_1, lies 9 meV per atom below the crystal."]}, "run_times": {"this_property": ["Drawing of randomly displaced supercells: 1 s on 4 vCPUs (Intel Xeon).", "r²SCAN+rVV10 single point, 70 runs: from 7 s (32 atoms, 8 k-points) to 28 s (32 atoms, 36 k-points) on 16 vCPUs (AMD EPYC), summing to 14 min.", "r²SCAN+rVV10 single point, 84 runs: from 12 s (16 atoms, 16 k-points) to 30 s (24 atoms, 12 k-points) on 4 vCPUs (AMD EPYC), summing to 30 min.", "r²SCAN DFPT permittivity and Born charges with their ground state (4 atoms, 196 k-points, further k-points of its own for the field's response): 31 s on 4 vCPUs (AMD EPYC).", "phono3py and FourPhonon, phonon Boltzmann transport with three-phonon scattering and randomly sampled four-phonon processes, after a fit of force constants to given forces (4 atoms, 3,971 three-phonon q-points): 7.9 min on 16 vCPUs (AMD EPYC).", "Together these used 8.0 vCPU-hours."]}}